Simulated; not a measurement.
{"formula": "RhPtZn", "space_group": "Pm", "property": "Bader charges", "method": {"name": "r²SCAN, with Bader's analysis of the density", "program": "our DFT code", "known_error": "In our tests on over 100 crystals, our DFT code's and VASP's mean charges of an element differed by 0.01 e in the median, and by about 0.3 e at most, in perchlorates, where our DFT code's match a calculation with all the electrons."}, "notes": ["Sites are numbered by element in the order of the structure's list, and are given only where an element's atoms differ by 0.05 e or more.", "A Bader charge is not an oxidation state: in a salt it's usually smaller, and in an alloy it also counts how the atoms share the space.", "Our own script averages the atoms' charges, and gives any maximum of the density on a bond between two like atoms of a non-metal or metalloid to those atoms.", "Electrons between the atoms, as in an electride, count as an atom's unless the density has a maximum there.", "The values leave out spin–orbit coupling."], "values": {"mean_charges_e": {"Rh": -0.16, "Pt": -0.42, "Zn": 0.58}, "charges_of_unlike_sites_e": {"Rh1": -0.23, "Rh2": -0.09, "Pt1": -0.53, "Pt2": -0.32}, "mean_basin_volumes_Å3": {"Rh": 15.1, "Pt": 16.8, "Zn": 10.3}}, "structure": {"cell": {"a": 4.596, "b": 2.782, "c": 6.695, "beta": 99.67}, "sites": [["Rh", "1a", 0, 0, 0], ["Rh", "1a", 0.2627, 0, 0.6614], ["Pt", "1a", 0.5179, 0, 0.3126], ["Pt", "1b", 0.7652, 0.5, 0.6641], ["Zn", "1b", 0.0261, 0.5, 0.3337], ["Zn", "1b", 0.4924, 0.5, 0.9829]], "relaxed_in": "r²SCAN", "starting_structure": "a calculated one from the Open Quantum Materials Database"}, "ground_state": {"method": "r²SCAN", "program": "our DFT code", "energy_above_hull_meV_per_atom": 83, "magnetic_order": "none"}, "run_times": {"this_property": ["Our DFT code, r²SCAN single point with Bader charges (6 atoms, 1,056 k-points): 82 s on 4 vCPUs (Intel Xeon)."]}}